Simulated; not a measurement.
{"formula": "Fe3Pt", "space_group": "Fm-3m", "property": "surface energy and work function", "of": {"face": "(1 0 0)", "terminations": ["FePt, with 2 Fe at 1.48 Å beneath it as cut", "2 Fe, with FePt at 1.48 Å beneath it as cut"]}, "method": {"name": "r²SCAN on a slab", "program": "dft", "known_error": "In our r²SCAN tests on four faces of Fe and Ni, work functions were 0.25 to 1.0 eV too low, and Fe's mean surface energy matched measurement; other magnets' are untested."}, "notes": ["The slab was started in the crystal's magnetic order, and no other was tried at the face.", "The surface stress is rough: in our test on one face of a metal, it went from 0.8 to 1.9 N/m with the mesh and the thickness.", "The moments are sizes, for each element's outermost atoms, however deep those lie. Each is within a sphere whose radius is about 0.4 of its atom's shortest bond, so a change in that bond at the face changes the value by that alone.", "The cut breaks 34.2 Fe–Fe (2.56 to 2.96 Å) and 34.2 Fe–Pt (2.56 to 2.96 Å) bonds per nm², for the two new faces together.", "The slab's two sides differ, so its energy and stress are their means, and any pair of numbers is in the order of the terminations.", "The slab is bare and stoichiometric. A learned potential (PET-OMat) chose its cut and starting positions, from which r²SCAN relaxed it, with its middle held. A reconstruction may have been missed, and no other thickness was tried.", "The values leave out spin–orbit coupling.", "The remaining notes are on the crystal's structure and ground state.", "r²SCAN puts the magnetic metals Cr, Fe and Co too low in energy beside many of their compounds, so one that has been made can seem unstable, most of all where that element is among its competing phases.", "r²SCAN can give a metal moments that are too large, or that the real one lacks, and can choose the wrong order."], "caution": "The crystal's structure or ground state is in some doubt; see the notes after the results.", "values": {"mean_surface_energy_J_per_m2": 2.53, "work_function_eV": [4.39, 3.54], "mean_tensile_surface_stress_averaged_over_directions_N_per_m": 1.9, "outer_atoms_move_out_from_slab_middle_A": [{"Fe": -0.1, "Pt": -0.09}, {"Fe": -0.06}], "moment_within_spheres_of_topmost_atoms_μB": [{"Fe": 3.09, "Pt": 0.52}, {"Fe": 3.23, "Pt": 0.56}], "their_moment_within_spheres_in_the_crystal_μB": [{"Fe": 2.82, "Pt": 0.61}, {"Fe": 3.15, "Pt": 0.61}]}, "structure": {"cell": {"a": 5.923}, "sites": [["Fe", "4a", 0, 0, 0], ["Fe", "8c", 0.25, 0.25, 0.25], ["Pt", "4b", 0.5, 0.5, 0.5]], "relaxed_in": "r²SCAN", "starting_structure": "a calculated one from the Open Quantum Materials Database", "slab": {"atoms": 16, "thickness_A": 11.8, "surface_cell": {"a": 4.19, "b": 4.19, "gamma": 90.0}}}, "ground_state": {"method": "r²SCAN", "program": "dft", "energy_above_hull_meV_per_atom": 26, "magnetic_order": "ferromagnetic"}, "notes_on_the_results": {"notes": ["Another cut of this face gives 2.55 J/m².", "The remaining notes are on the crystal's structure and ground state.", "The crystal lies 26 meV per atom above another structure of this formula, one from Alexandria in space group Pm-3n."]}, "run_times": {"this_property": ["The learned potential PET-OMat, first guess at the structure, which DFT may not use (4 atoms): 7 s on 4 vCPUs (Intel Xeon).", "The learned potential PET-OMat, screening and relaxations of candidate slabs, 3 runs (at most 96 atoms): from 20 s (1 face) to 86 s (7 faces) on 16 vCPUs, summing to 2.2 min.", "r²SCAN relaxation in a fixed cell, 5 runs (spin-polarised, cell with vacuum): from 24 s (12 atoms, 81 k-points, 4 steps) to 1.7 min (32 atoms, 45 k-points, 6 steps) on 16 vCPUs, summing to 4.0 min.", "r²SCAN single point, 7 runs (spin-polarised): from 18 s (12 atoms, 169 k-points, cell with vacuum) to 2.1 min (24 atoms, 104 k-points, cell with vacuum) on 16 vCPUs (AMD EPYC), summing to 6.6 min.", "r²SCAN single point, 3 runs (4 atoms, spin-polarised): from 44 s (3,211 k-points) to 1.8 min (4,030 k-points) on 4 vCPUs (AMD EPYC), summing to 3.4 min.", "Together these used 3.7 vCPU-hours.", "These runs were for 5 cuts of its faces together."]}}